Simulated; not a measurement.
{"series": "Two layers of MoSe₂, parallel", "what_changes": "the density of added electrons", "about": "These values are gathered from the members' own records, and the series may have further members that aren't given here. A pair of members is compared in the methods that have both. The methods disagree on it if two put it in opposite orders, each by more than any stated margin, and it's otherwise too close to tell if one is within that margin. Signs are counted likewise. A percentage is null where the mean size is within the margin. Agreement between methods doesn't show that they're right.", "quantities": [{"quantity": "the potential's step in the first hollow (AbA BcB), in mV", "methods_and_checks": ["Plane-wave PAW DFT in VASP, for free-standing layers with static nuclei, each in its method's own structure. Each layer's type of structure is assumed, and it may never have been made in that form. A stacking's letters are its planes' sites from the bottom, with capitals for the anions and a space between layers. A step is the electrostatic potential in the vacuum above less that below. With carriers, r²SCAN+rVV10's steps are 38% off those measured in bilayers over one gate, and mostly too high. The atoms are held."], "members": [{"member": "−3×10¹³ electrons/cm²", "r²SCAN+rVV10": -34.0, "LDA": -59.2}, {"member": "−1×10¹³ electrons/cm²", "r²SCAN+rVV10": -43.0, "LDA": -66.1}, {"member": "−0.3×10¹³ electrons/cm²", "r²SCAN+rVV10": -46.8, "LDA": -68.7}, {"member": "0×10¹³ electrons/cm²", "r²SCAN+rVV10": -48.5, "LDA": -69.9}, {"member": "+0.3×10¹³ electrons/cm²", "r²SCAN+rVV10": -40.0, "LDA": -66.2}, {"member": "+1×10¹³ electrons/cm²", "r²SCAN+rVV10": -28.7, "LDA": -58.3}, {"member": "+3×10¹³ electrons/cm²", "r²SCAN+rVV10": -15.7, "LDA": -40.2}], "agreement": {"margin": 0.5, "all methods": {"on_each_member's_sign": {"agree": 7, "disagree": 0}, "on_each_pair's_order": {"agree": 19, "disagree": 2}}, "LDA against r²SCAN+rVV10": {"on_each_member's_sign": {"agree": 7, "disagree": 0}, "on_each_pair's_order": {"agree": 20, "disagree": 0}, "mean_difference": -24.6, "mean_absolute_difference_as_percent_of_the_mean_size": 67.0, "mean_absolute_difference_in_changes_between_members_as_percent_of_their_mean_size": 24.6}}}, {"quantity": "the energy of the bridge over the first hollow (AbA BcB), in meV per cell"}]}